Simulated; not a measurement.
{"formula": "CaTaAs2", "space_group": "R-3m", "property": "plasma frequency and Fermi velocity", "method": {"name": "r²SCAN", "program": "The DFT code and BoltzTraP2 26.3.1", "known_error": "In our tests on 28 metals, its plasma frequencies missed the measured ones by 13% in the median and were mostly too high, most of all in the magnets Fe and FeSn, at 1.7 and 2.6 times the measured."}, "notes": ["BoltzTraP2 interpolated the bands from 338 irreducible k-points. The sums over the Fermi surface are at 300 K, without spin–orbit coupling. The plasma frequency is Drude's, unscreened. All electrons are taken to have one mean free path λ, which isn't calculated. Correlations that make electrons heavier are left out.", "These are the figures of the magnetic order that is given, and can change much with that order."], "caution": "The crystal's structure or ground state is in some doubt; see the notes after the results.", "structure": {"cell": {"a": 3.788, "c": 20.39}, "sites": [["Ca", "3a", 0, 0, 0], ["Ta", "3b", 0, 0, 0.5], ["As", "6c", 0, 0, 0.24]], "relaxed_in": "r²SCAN", "starting_structure": "a calculated one from the Alexandria database"}, "values": {"plasma_frequency_eV": 3.49, "rms_fermi_velocity_1e5_m_per_s": 4.43, "resistivity_times_mean_free_path_1e-16_ohm_m2": 20.0, "lowest_plasma_frequency_eV": 1.65, "highest_plasma_frequency_eV": 4.11, "resistivity_times_mean_free_path_along_best_axis_1e-16_ohm_m2": 14.5, "resistivity_times_mean_free_path_along_worst_axis_1e-16_ohm_m2": 83.6}, "ground_state": {"method": "r²SCAN", "program": "dft", "energy_above_hull_meV_per_atom": 69, "magnetic_order": "antiferromagnetic", "kind_of_order_is_decided_in_this_method": false}, "notes_on_the_results": {"notes": ["The plasma frequency is 4.11 eV in the ab plane and 1.65 along c, with a root mean square of 3.49. On their own k-mesh, these sums have 0.50 states per eV and atom at the Fermi level.", "The resistivity times λ is 14.5 × 10⁻¹⁶ Ω m² in the ab plane and 83.6 along c, with a harmonic mean of 20.0.", "The remaining notes are on the crystal's structure and ground state.", "The magnetic order is undecided, since the lowest states are too close to rank with confidence. DFT often gives a metal weak moments that the real one lacks, so this one's may not be real."]}, "run_times": {"this_property": ["r²SCAN single point with band energies, 5 runs (8 atoms, 1,568 k-points, spin-polarised): from 19 s (bands at 49 k-points) to 36 s (bands at 338 k-points) on 16 vCPUs (AMD EPYC), summing to 2.5 min.", "BoltzTraP2, band interpolation and Boltzmann transport, 3 runs (8 atoms, 20 bands): from 7 s (160 irreducible k-points) to 8 s (338 irreducible k-points) on 4 vCPUs (AMD EPYC), summing to 23 s.", "Together these used 41 vCPU-minutes."]}}